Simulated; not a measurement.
{"formula": "SrMg3Ir2", "space_group": "P6/mmm", "property": "optical response and colour of a metal", "method": {"name": "r²SCAN", "program": "dft", "known_error": "In our tests on 21 metals, its reflectance near 633 nm missed the measured one by 4 percentage points in the median, but by 19 to 28 in copper, TiN and AuAl₂, and in an earlier test by 38 in VN."}, "notes": ["The spectrum is that of independent particles, without local fields or spin–orbit coupling. The free electrons' damping isn't calculated, but taken as 0.1 eV. The transitions between bands are smeared by 0.1 eV, and their lifetimes, which would smooth peaks and dips, are left out.", "A reflectance is a flat surface's at normal incidence, and the colour is that of its mirror reflection in daylight. They and ε are means over polarisations. The film is free-standing and has that mean ε, and the sunlight is AM1.5G. The sphere is far smaller than the wavelength, and a value for a range is a mean over photon energy. The dip is the lowest clear local minimum from 390 to 750 nm, and its place is only rough.", "The lowest plasmon is taken as the first energy at which ε₁ rises through zero with an ε₂ under 2, or under 5 if that zero is sharp. The strongest peak of energy loss can lie far higher."], "values": {"unscreened_plasma_energy_of_free_electrons_eV": 3.57, "least_unscreened_plasma_energy_over_polarisations_eV": 2.2, "polarisation_of_plasmon_and_onset": "along c", "lowest_plasmon_eV": 6.25, "interband_onset_eV": null, "reflectance_percent": {"450 nm": 51, "550 nm": 54, "633 nm": 52, "650 nm": 52}, "permittivity_at_633_nm": {"ε1": -0.7, "ε2": 17}, "dip_in_reflectance": {"wavelength_nm": 740, "reflectance_percent": 47}, "interband_ε2": {"0.5 eV": 36, "0.75 eV": 32, "1 eV": 29, "1.25 eV": 23, "1.5 eV": 16, "2 eV": 17, "3 eV": 9.6, "5 eV": 3.9}, "plasmonic_quality_−ε1/ε2_at_633_nm": 0.04, "colour_CIELAB": {"L*": 78, "a*": -1, "b*": 2, "C*": 2}, "sunlight_absorbed_by_an_opaque_piece_percent": 42, "daylight_through_a_10_nm_film_percent": 28, "width_of_hyperbolic_range_eV": 0.0, "absorption_of_a_small_sphere_in_water_um2_per_um3": {"400 to 700 nm": 20, "700 to 1350 nm": 7.3}, "mean_interband_ε2_from_800_to_2500_nm": 27}, "structure": {"cell": {"a": 9.898, "c": 4.408}, "sites": [["Sr", "1a", 0, 0, 0], ["Sr", "2d", "1/3", "2/3", 0.5], ["Mg", "3f", 0.5, 0, 0], ["Mg", "6k", 0.2912, 0, 0.5], ["Ir", "6l", 0.1729, 0.3458, 0]], "relaxed_in": "r²SCAN", "starting_structure": "a calculated one from the Alexandria database"}, "ground_state": {"method": "r²SCAN", "program": "dft", "energy_above_hull_meV_per_atom": 71, "magnetic_order": "none"}, "notes_on_the_results": {"notes": ["The free electrons' plasma energy is 3.57 eV (2.2 across c and 5.3 along c). The plasmon is given for light polarised along c, where the crystal conducts best. That polarisation's ε₁ first rises through zero at 1.63 eV, but with an ε₂ of 8.4 that is too damped to count as a plasmon. The lowest zero that is sharp, or has little loss, is the plasmon at 6.25 eV. By axis, the lowest plasmons are: none under 8 eV (a zero at 0.47 eV is too damped) across c and 6.25 eV (a zero at 1.63 eV is too damped) along c.", "For light polarised along c, the ε₂ of the transitions between bands is already over 1 at 0.3 eV, the lowest energy that is looked at, so no onset is given. A clear window, in which it stays under 1 just above the plasmon, is looked for only where the plasmon lies under 5 eV.", "At 633 nm, by axis, ε is −2.1 + 19i across c and 2.1 + 14i along c. Depending on the polarisation, it reflects 55% across c and 46% along c, a contrast of 9 points.", "Between 0.5 and 5 eV, a small sphere of it in water absorbs with its most prominent peak at 1.54 eV, where its cross-section for each volume is 13 μm² per μm³ and ε is −3.1 + 6.9i for the polarisation that absorbs most. By 5 eV that cross-section has risen further, to 130. The sphere's plasmon needs ε₁ near −3.5 and a small ε₂.", "From 0.48 eV to 1.14 eV, ε₁ is negative for one polarisation and positive for another, and that is the widest of several such stretches. But to count as hyperbolic it has to be larger in size than ε₂ in both, and no such range is 0.05 eV wide. Within that stretch it comes nearest at 0.68 eV, where ε is 21 + 36i across c and −77 + 28i along c."]}, "run_times": {"this_property": ["r²SCAN single point with independent-particle optics (18 atoms, 250 k-points, 265 bands, k·p interpolation between the k-points): 6.9 min on 4 vCPUs (Intel Xeon)."]}}